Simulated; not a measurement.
{"formula": "La2Pd4GaP3", "space_group": "P-4m2", "property": "Bader charges", "method": {"name": "r²SCAN, with Bader's analysis of the density", "program": "our DFT code", "known_error": "In our tests on over 100 crystals, our DFT code's and VASP's mean charges of an element differed by 0.01 e in the median, and by about 0.3 e at most, in perchlorates, where our DFT code's match a calculation with all the electrons."}, "notes": ["Sites are numbered by element in the order of the structure's list, and are given only where an element's atoms differ by 0.05 e or more.", "A Bader charge is not an oxidation state: in a salt it's usually smaller, and in an alloy it also counts how the atoms share the space.", "Our own script averages the atoms' charges, and gives any maximum of the density on a bond between two like atoms of a non-metal or metalloid to those atoms.", "Electrons between the atoms, as in an electride, count as an atom's unless the density has a maximum there."], "structure": {"cell": {"a": 4.254, "c": 10.077}, "sites": [["La", "2g", 0, 0.5, 0.2445], ["Pd", "1a", 0, 0, 0], ["Pd", "1b", 0.5, 0.5, 0], ["Pd", "2g", 0, 0.5, 0.6285], ["Ga", "1c", 0.5, 0.5, 0.5], ["P", "1d", 0, 0, 0.5], ["P", "2g", 0, 0.5, 0.8665]], "relaxed_in": "r²SCAN", "starting_structure": "a calculated one from the Alexandria database"}, "values": {"mean_charges_e": {"La": 1.63, "Pd": -0.45, "Ga": 0.32, "P": -0.59}, "charges_of_unlike_sites_e": {"Pd1": -0.28, "Pd2": -0.27, "Pd3": -0.63, "P1": -0.54, "P2": -0.62}, "mean_basin_volumes_Å3": {"La": 20.7, "Pd": 18.1, "Ga": 14.7, "P": 18.0}}, "ground_state": {"method": "r²SCAN", "program": "our DFT code", "energy_above_hull_meV_per_atom": 82, "magnetic_order": "none"}, "run_times": {"this_property": ["Our DFT code, r²SCAN single point with Bader charges (10 atoms, 486 k-points): 33 s on 4 vCPUs (AMD EPYC)."]}}